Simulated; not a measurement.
{"formula": "In3O3N", "space_group": "R-3m", "property": "phonon spectrum", "method": {"name": "harmonic phonons by finite displacements in r²SCAN", "program": "The DFT code for the forces and phonopy 4.13 for the interpolation, with our own scripts for the force constants and sums", "known_error": "In our tests of r²SCAN on insulators without moments, the highest optical frequency at Γ, without any longitudinal shift, was typically 1.3% from the measured one (91 crystals) and the entropy at 298 K 1.2% (62), with nine in ten within about 6 and 4%, but one soft polar mode was 30% too low."}, "notes": ["The force constants are from frozen waves at 4 distinct wavevectors, on a superlattice that is at least 12 Å across.", "The LO–TO splitting is from Born charges and ε∞ found by perturbation theory with r²SCAN.", "The optical frequencies at Γ are without the shift of the longitudinal modes.", "The sums over the modes are given whether or not the crystal survives to each temperature, and leave out anharmonicity and thermal expansion.", "An instability between the calculated wavevectors could be missed, as could a weak one to a uniform strain.", "The Debye temperature is that of a Debye spectrum with the same mean frequency, and can lie far from the usual one, which rests on the sound waves.", "The dispersion's lines are in the reciprocal axes of the conventional cell, and run from Γ up to the wave that doubles the primitive cell. A point with * is interpolated, which is least sure for the lowest branches, and can make a real mode imaginary. At ζ = 0 the longitudinal modes have their shift for that direction.", "Wavevectors q are in the reciprocal axes of the conventional cell.", "The remaining notes are on the crystal's structure and ground state.", "The gap of an oxide of Zn, Cd, In or tetravalent Sn in r²SCAN is often half the real one."], "caution": "The crystal's structure or ground state is in some doubt; see the notes after the results.", "structure": {"cell": {"a": 6.438, "c": 16.04}, "sites": [["In", "3a", 0, 0, 0], ["In", "6c", 0, 0, 0.3642], ["In", "9d", 0.5, 0, 0.5], ["O", "18h", 0.1578, 0.8422, 0.0815], ["N", "6c", 0, 0, 0.2333]], "relaxed_in": "r²SCAN", "starting_structure": "a calculated one from the Materials Project"}, "values": {"has_imaginary_modes": false, "highest_frequency_cm-1": 708, "optical_frequencies_at_gamma_cm-1": [75, 95, 95, 124, 124, 132, 145, 145, 149, 159, 159, 240, 240, 252, 284, 295, 306, 306, 310, 310, 313, 313, 323, 332, 393, 393, 424, 440, 440, 470, 470, 534, 549, 549, 549, 552, 552, 679, 679], "highest_longitudinal_frequency_at_gamma_cm-1": 708, "frequencies_at_zone_boundary_cm-1": {"q = (1/2, 0, 1/2)": [66, 69, 88, 88, 89, 115, 119, 126, 145, 149, 156, 168, 174, 187, 202, 220, 223, 257, 300, 314, 314, 329, 331, 334, 336, 368, 382, 383, 416, 438, 452, 463, 504, 506, 531, 538, 546, 552, 575, 588, 679, 684], "q = (0, 0, 3/2)": [72, 72, 72, 82, 82, 125, 125, 133, 144, 144, 166, 179, 182, 185, 185, 207, 207, 273, 294, 294, 298, 321, 333, 333, 340, 340, 388, 388, 438, 465, 469, 469, 472, 472, 539, 539, 550, 550, 579, 590, 686, 698], "q = (0, 1/2, 1)": [81, 89, 90, 91, 123, 126, 127, 133, 135, 140, 165, 166, 167, 184, 203, 207, 221, 236, 300, 306, 312, 332, 336, 339, 350, 374, 382, 403, 420, 452, 472, 477, 478, 510, 540, 543, 546, 552, 577, 579, 678, 683]}, "dispersion_cm-1": {"(ζ, 0, 0)": {"ζ = 0": [0, 0, 0, 75, 95, 95, 124, 126, 132, 145, 145, 149, 159, 161, 240, 240, 252, 284, 295, 306, 306, 310, 310, 313, 323, 332, 369, 393, 405, 424, 440, 440, 470, 534, 534, 549, 549, 552, 552, 601, 679, 679], "ζ = 3/4*": [57, 80, 86, 96, 108, 120, 120, 127, 131, 138, 151, 167, 175, 188, 210, 211, 218, 264, 299, 306, 318, 326, 326, 335, 337, 338, 385, 403, 424, 448, 456, 471, 476, 498, 540, 543, 547, 551, 574, 585, 680, 693], "ζ = 3/2": [81, 89, 90, 91, 123, 126, 127, 133, 135, 140, 165, 166, 167, 184, 203, 207, 221, 236, 300, 306, 312, 332, 336, 339, 350, 374, 382, 403, 420, 452, 472, 477, 478, 510, 540, 543, 546, 552, 577, 579, 678, 683]}, "(ζ, ζ, 0)": {"ζ = 0": [0, 0, 0, 75, 95, 95, 124, 126, 132, 145, 145, 149, 159, 161, 240, 240, 252, 284, 295, 306, 306, 310, 310, 313, 323, 332, 369, 393, 405, 424, 440, 440, 470, 534, 534, 549, 549, 552, 552, 601, 679, 679], "ζ = 1/3*": [78, 90, 96, 98, 107, 117, 120, 124, 133, 142, 157, 171, 179, 194, 203, 207, 223, 237, 308, 315, 322, 328, 332, 338, 340, 370, 376, 405, 411, 448, 463, 464, 500, 518, 524, 542, 548, 550, 576, 583, 678, 682], "ζ = 1/2": [81, 89, 90, 91, 123, 126, 127, 133, 135, 140, 165, 166, 167, 184, 203, 207, 221, 236, 300, 306, 312, 332, 336, 339, 350, 374, 382, 403, 420, 452, 472, 477, 478, 510, 540, 543, 546, 552, 577, 579, 678, 683]}, "(0, 0, ζ)": {"ζ = 0": [0, 0, 0, 75, 95, 95, 124, 124, 133, 145, 145, 149, 159, 159, 240, 240, 254, 286, 295, 306, 306, 310, 310, 313, 313, 323, 393, 393, 424, 433, 440, 440, 470, 470, 549, 549, 549, 552, 552, 587, 679, 708], "ζ = 3/4*": [40, 40, 74, 94, 97, 97, 127, 127, 135, 135, 143, 153, 173, 173, 226, 226, 234, 280, 296, 297, 297, 322, 323, 323, 328, 328, 392, 392, 430, 450, 450, 451, 474, 474, 544, 544, 552, 552, 562, 590, 681, 704], "ζ = 3/2": [72, 72, 72, 82, 82, 125, 125, 133, 144, 144, 166, 179, 182, 185, 185, 207, 207, 273, 294, 294, 298, 321, 333, 333, 340, 340, 388, 388, 438, 465, 469, 469, 472, 472, 539, 539, 550, 550, 579, 590, 686, 698]}}, "density_of_states": {"bin_width_cm-1": 40, "percent_of_modes": [0, 3, 11, 12, 7, 7, 2, 7, 11, 5, 4, 8, 3, 10, 5, 0, 2, 3]}, "mean_frequency_cm-1": 322, "mean_frequency_by_element_cm-1": {"In": 167, "O": 401, "N": 547}, "debye_temperature_of_the_mean_frequency_K": 617, "widest_gap_cm-1": 77, "branch_groups": [{"branches": 18, "range_cm-1": [0, 286], "kinetic_energy_percent": {"In": 94}}, {"branches": 22, "range_cm-1": [294, 601], "kinetic_energy_percent": {"O": 77, "N": 18}}, {"branches": 2, "range_cm-1": [678, 708], "kinetic_energy_percent": {"N": 84, "O": 12}}], "zero_point_energy_meV_per_atom": 59.8, "vibrational_free_energy_meV_per_atom": {"50 K": 60, "100 K": 58, "200 K": 47, "298 K": 29, "600 K": -65, "1000 K": -245}, "vibrational_entropy_J_per_K_mol_atoms": {"50 K": 1.6, "100 K": 5.7, "200 K": 14.4, "298 K": 21.6, "600 K": 37.0, "1000 K": 49.2}, "isochoric_heat_capacity_J_per_K_mol_atoms": {"50 K": 3.6, "100 K": 8.8, "200 K": 16.2, "298 K": 19.9, "600 K": 23.4, "1000 K": 24.4}, "isochoric_specific_heat_at_298_K_J_per_g_K": 0.343, "mean_on_site_force_constant_N_per_m": {"In": 248, "O": 163, "N": 262}, "rms_displacement_along_one_axis_at_298_K_Å": {"In": 0.069, "O": 0.078, "N": 0.072}, "rms_displacement_along_one_axis_at_0_K_Å": {"In": 0.033, "O": 0.055, "N": 0.051}, "rms_displacement_by_axis_at_298_K_Å": {"In": {"c": 0.067, "perpendicular to c": 0.07}, "O": {"c": 0.079, "perpendicular to c": 0.077}, "N": {"c": 0.068, "perpendicular to c": 0.075}}}, "ground_state": {"method": "r²SCAN", "program": "dft", "energy_above_hull_meV_per_atom": 42, "magnetic_order": "none"}, "notes_on_the_results": {"notes": ["The zone's boundary is listed only where a wave doubles the cell. The softest mode there has 88% of its kinetic energy on In, and moves the atoms mostly perpendicular to c. In moves furthest.", "The remaining notes are on the crystal's structure and ground state.", "Learned potentials relaxed some other structures of this formula and put them higher, and DFT didn't calculate them, so one may still be lower."]}, "run_times": {"this_property": ["r²SCAN single point (14 atoms, 400 k-points): 16 s on 4 vCPUs (AMD EPYC).", "r²SCAN single point, 47 runs: from 13 s (14 atoms, 400 k-points) to 99 s (28 atoms, 200 k-points) on 16 vCPUs, summing to 33 min.", "r²SCAN DFPT permittivity and Born charges with their ground state (14 atoms, 6×6×6 k-mesh, further k-points of its own for the field's response): 40 s on 16 vCPUs (AMD EPYC).", "phonopy, phonon spectrum and thermal properties from given force constants (14 atoms): 5 s on 4 vCPUs (AMD EPYC).", "phonopy, phonon density of states from given force constants (14 atoms): 3 s on 4 vCPUs (AMD EPYC).", "phonopy, phonon dispersion from given force constants (14 atoms): 2 s on 4 vCPUs (AMD EPYC).", "Together these used 9.0 vCPU-hours."]}}